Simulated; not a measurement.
{"material": "A free film of tetragonal (P4₂/nmc) ZrO2 with (101) faces, 6 layers of cations thick, at its crystal's own lattice, bare, doped with 1 × (1 Zn for Zr and 1 O vacancy) in the cell", "series": ["A free film of tetragonal (P4₂/nmc) ZrO2 with (101) faces, 6 layers of cations thick, at its crystal's own lattice, bare, doped with 1 × (a dopant's neutral group) in the cell. What changes is the dopant.", "A free film of ZrO2, 6 layers of cations thick, with 4 in each, at its crystal's own lattice, doped with 1 × (1 Zn for Zr and 1 O vacancy) in the cell. What changes is the phase and its face.", "A free film of a compound in the phase tetragonal (P4₂/nmc) with (101) faces, 6 layers of cations thick, at its crystal's own lattice, bare, doped with 1 × (1 Zn for the host's cation and 1 O vacancy) in the cell. What changes is the compound."], "method": "Plane-wave PAW DFT in VASP 6.6.1, with static nuclei and a 600 eV cutoff, on a neutral periodic film of Zr23ZnO47 with 14 Å of vacuum and a dipole correction. It was cut from the crystal's r²SCAN+rVV10 structure (indexed on a cell of 3.595, 3.595 and 5.204 Å at 90.0°, 90.0° and 90.0°), with a face of 7.189 × 7.275 Å at 60.4°. Energies are on a 1×2 k-mesh that is shifted off Γ. Levels are on a 2×2 one with Γ, which can miss a band's edge, and so are HSE06's energies, as differences from r²SCAN+rVV10's. One-shot HSE06 is HSE06's energy and levels on r²SCAN+rVV10's orbitals, without self-consistency. There is no vibrational energy, substrate or electrode. The cell has 24 cation sites, 4 in each layer, so the dopants aren't dilute. At each depth the learned potential PET-MAD, with an electrostatic term of ours, searched their sites and surroundings, from the undoped film's r²SCAN+rVV10 structure. The dopants stay in the named layers of cations, or for an anion beside them, and anything that only balances their charge may lie about a layer further. The middle is only 2 layers under a face's, so it isn't the bulk. It is both central layers, which dopants may share, so the sign of the vacuum's step there can depend on which the search took. r²SCAN+rVV10 relaxed the lowest few, with every atom free and steps from PET-MAD, and the other functionals' values are single points on the lowest that keeps the phase, or failing that the lowest. For the solution energy the undoped film takes up 1 cation of wurtzite ZnO and gives off 1 cation of monoclinic ZrO2. By our own mark, a doped film keeps its phase if the bonds of the half of its cations that lie furthest from the dopants are, as vectors, within 0.16 Å of the undoped film's on average.", "known_errors": ["r²SCAN+rVV10's segregation energies, against 4 estimated from annealed surfaces (Y in ZrO2 and Al2O3, Ca in MgO and Mg in Al2O3): 143% off on average (our mark is 50%), and 3 are too large in size; 4 of 4 have the right sign. This missed our marks. Their trends across dopants, and the solution energies, are unchecked.", "The crystals' ionisation energies in HSE06, one-shot or self-consistent, against 9 from photoemission on oxides and GaN: 7% off on average (our mark is 10%), and 3 are too large in size; the changes between them are 71% off (mark 50%), and 24 of 27 go the right way. This missed our marks.", "A search with twice the effort, from another seed, found a lower form, by over 0.05 eV a cell, in 3 of 35 of the dopants' depths that keep their phase. The largest gain was 1.05 eV a cell, or 70% of their mean solution energy.", "In PBEsol, Quantum ESPRESSO's energies for each area differ from VASP's by 1.1% on average, in 82 of our bare films.", "On average over the 319 of our bare ZrO2 films that had both, one-shot HSE06 differs from self-consistent HSE06 by 0.2% in the energy for each area, +0.05 eV (+0.6%) in the ionisation energy and +0.12 eV (+2.4%) in the gap.", "A dopant's own empty level may be further off. One-shot gaps are wider than self-consistent ones by 10% in TiO2, 32% in CeO2, and within 5% of them in our other compounds that had both.", "A doped film often has several nearly tied forms, and which is lowest can change the vacuum's step by 1 eV, or as much as its whole size."], "doubts": ["Some of these results are doubtful; see the notes after them."], "thickness_at_the_crystal's_density_nm": 1.77, "segregation_energy_eV_per_Zn": {"about": "The film's energy with the dopants there, over that with them in its middle.", "in the top layer": {"r²SCAN+rVV10": -1.338, "r²SCAN": -1.301, "PBEsol": -1.291, "LDA": -1.398, "one-shot HSE06": -1.324, "methods_agree_on_the_sign": "yes"}, "in the second layer": {"r²SCAN+rVV10": -1.097, "r²SCAN": -1.078, "PBEsol": -1.047, "LDA": -1.115, "one-shot HSE06": -1.107, "methods_agree_on_the_sign": "yes"}}, "about_the_edges": "Against the vacuum beside each face. The film's own edges are its last filled and first empty levels, wherever in the film they lie.", "the_undoped_film's_own_edges_eV": {"r²SCAN+rVV10": {"top": {"ionisation_energy": 7.14, "electron_affinity": 2.93}, "bottom": {"ionisation_energy": 7.14, "electron_affinity": 2.93}, "gap": 4.21}, "one-shot HSE06": {"top": {"ionisation_energy": 7.88, "electron_affinity": 2.45}, "bottom": {"ionisation_energy": 7.88, "electron_affinity": 2.45}, "gap": 5.44}}, "about_the_sites": "Coordinations are Hoppe's effective ones, with their weighted bond lengths, and charges are Bader's. A vacancy's place is the undoped film's O site that is left over when the others are paired with the doped film's anions. Those often move so that two or more sites share the vacancy, and another of them, a few Å away, could then as well have been given.", "with_the_dopants": {"in the top layer": {"search": "PET-MAD relaxed 580 starts, of which 100 left the phase, and r²SCAN+rVV10 relaxed 4. Of PET-MAD's starts, 8 came from the forms that like dopants or hosts take. The others ended -0.13 (out of the phase), +0.00 and +0.00 eV from this one.", "r²SCAN+rVV10_change_in_the_bonds_far_from_them_A": 0.02, "that_change_in_each_layer_from_the_top_A": [0.61, 0.3, 0.1, 0.03, 0.01, 0.01], "solution_energy_eV_per_Zn": {"r²SCAN+rVV10": 0.44, "r²SCAN": 0.344, "PBEsol": 0.344, "LDA": 0.529, "one-shot HSE06": 0.22, "methods_agree_on_the_sign": "yes"}, "change_from_the_undoped_film_in_the_top's_vacuum_over_the_bottom's_eV": {"r²SCAN+rVV10": 0.0, "r²SCAN": 0.01, "PBEsol": -0.01, "LDA": 0.0}, "the_film's_own_edges_eV": {"r²SCAN+rVV10": {"top": {"ionisation_energy": 6.53, "electron_affinity": 2.87}, "bottom": {"ionisation_energy": 6.53, "electron_affinity": 2.87}, "gap": 3.66}, "one-shot HSE06": {"top": {"ionisation_energy": 7.3, "electron_affinity": 2.38}, "bottom": {"ionisation_energy": 7.3, "electron_affinity": 2.38}, "gap": 4.92}}, "r²SCAN+rVV10_sites": [{"what": "Zn", "depth_under_the_top_layer_A": 0.16, "coordination": 3.5, "bond_A": 1.981, "bader_charge_e": 1.33}, {"what": "O vacancy", "depth_under_the_top_layer_A": -0.87, "distances_to_those_before_A": [2.33]}]}, "in the second layer": {"search": "PET-MAD relaxed 610 starts, of which 108 left the phase, and r²SCAN+rVV10 relaxed 3. Of PET-MAD's starts, 11 came from the forms that like dopants or hosts take. The others ended +0.00 and +0.06 eV from this one.", "r²SCAN+rVV10_change_in_the_bonds_far_from_them_A": 0.01, "that_change_in_each_layer_from_the_top_A": [0.52, 0.33, 0.1, 0.02, 0.01, 0.01], "solution_energy_eV_per_Zn": {"r²SCAN+rVV10": 0.68, "r²SCAN": 0.566, "PBEsol": 0.588, "LDA": 0.812, "one-shot HSE06": 0.437, "methods_agree_on_the_sign": "yes"}, "change_from_the_undoped_film_in_the_top's_vacuum_over_the_bottom's_eV": {"r²SCAN+rVV10": -0.86, "r²SCAN": -0.86, "PBEsol": -0.79, "LDA": -0.8}, "the_film's_own_edges_eV": {"r²SCAN+rVV10": {"top": {"ionisation_energy": 6.29, "electron_affinity": 2.02}, "bottom": {"ionisation_energy": 7.15, "electron_affinity": 2.88}, "gap": 4.27}, "one-shot HSE06": {"top": {"ionisation_energy": 7.03, "electron_affinity": 1.53}, "bottom": {"ionisation_energy": 7.89, "electron_affinity": 2.39}, "gap": 5.5}}, "r²SCAN+rVV10_sites": [{"what": "Zn", "depth_under_the_top_layer_A": 2.86, "coordination": 5.5, "bond_A": 2.143, "bader_charge_e": 1.4}, {"what": "O vacancy", "depth_under_the_top_layer_A": 0.61, "distances_to_those_before_A": [4.24]}]}, "in the middle": {"search": "PET-MAD relaxed 582 starts, of which 492 left the phase, and r²SCAN+rVV10 relaxed 5. Of PET-MAD's starts, 10 came from the forms that like dopants or hosts take. The others ended -0.63 (out of the phase), +0.10, +0.10 and +0.10 eV from this one.", "r²SCAN+rVV10_change_in_the_bonds_far_from_them_A": 0.14, "that_change_in_each_layer_from_the_top_A": [0.07, 0.05, 0.14, 0.36, 0.53, 0.38], "solution_energy_eV_per_Zn": {"r²SCAN+rVV10": 1.778, "r²SCAN": 1.645, "PBEsol": 1.636, "LDA": 1.928, "one-shot HSE06": 1.544, "methods_agree_on_the_sign": "yes"}, "change_from_the_undoped_film_in_the_top's_vacuum_over_the_bottom's_eV": {"r²SCAN+rVV10": 0.29, "r²SCAN": 0.29, "PBEsol": 0.26, "LDA": 0.26}, "the_film's_own_edges_eV": {"r²SCAN+rVV10": {"top": {"ionisation_energy": 7.16, "electron_affinity": 2.93}, "bottom": {"ionisation_energy": 6.87, "electron_affinity": 2.65}, "gap": 4.22}, "one-shot HSE06": {"top": {"ionisation_energy": 7.9, "electron_affinity": 2.46}, "bottom": {"ionisation_energy": 7.61, "electron_affinity": 2.17}, "gap": 5.44}}, "r²SCAN+rVV10_sites": [{"what": "Zn", "depth_under_the_top_layer_A": 8.78, "coordination": 5.1, "bond_A": 2.141, "bader_charge_e": 1.38}, {"what": "O vacancy", "depth_under_the_top_layer_A": 11.15, "distances_to_those_before_A": [4.18]}]}}, "r²SCAN+rVV10_structure_with_the_dopants_in_the_top_layer": {"cell_A": [[7.189, 0.0, 0.0], [3.595, 6.325, 0.0], [0.0, 0.0, 30.5]], "fractional_positions": {"O": "0.6618 0.6875 0.7700; 0.6349 0.3173 0.7666; 0.0938 0.7654 0.7659; 0.2452 0.0052 0.7466; 0.7340 0.9625 0.7203; 0.2682 0.4234 0.7170; 0.8849 0.3790 0.7113; 0.4540 0.6593 0.6839; 0.9754 0.0362 0.6699; 0.9315 0.6451 0.6683; 0.4365 0.0789 0.6623; 0.5952 0.3013 0.6336; 0.0875 0.2891 0.6245; 0.6222 0.7337 0.6158; 0.1825 0.7052 0.6157; 0.7816 0.9598 0.5795; 0.2689 0.9556 0.5749; 0.3060 0.3761 0.5679; 0.7927 0.3898 0.5677; 0.9364 0.6162 0.5303; 0.4365 0.6123 0.5277; 0.9713 0.0478 0.5186; 0.4866 0.0415 0.5186; 0.1111 0.2764 0.4805; 0.6088 0.2756 0.4795; 0.1400 0.7076 0.4706; 0.6430 0.7045 0.4706; 0.2780 0.9357 0.4320; 0.7777 0.9356 0.4315; 0.3111 0.3710 0.4218; 0.8127 0.3697 0.4218; 0.9479 0.5964 0.3828; 0.4476 0.5970 0.3827; 0.4784 0.0345 0.3740; 0.9792 0.0339 0.3739; 0.6164 0.2600 0.3337; 0.1163 0.2602 0.3336; 0.6462 0.7000 0.3253; 0.1451 0.6998 0.3253; 0.2839 0.9223 0.2876; 0.7835 0.9230 0.2875; 0.8167 0.3595 0.2793; 0.3170 0.3593 0.2793; 0.4536 0.5847 0.2366; 0.9537 0.5847 0.2366; 0.9786 0.0320 0.2300; 0.4774 0.0318 0.2300", "Zr": "0.4294 0.6269 0.7496; 0.9225 0.1004 0.7400; 0.9184 0.6411 0.7372; 0.2666 0.4222 0.6491; 0.7762 0.4412 0.6481; 0.7506 0.9506 0.6462; 0.2763 0.9235 0.6423; 0.1210 0.7501 0.5491; 0.1102 0.2567 0.5486; 0.6160 0.7476 0.5476; 0.6172 0.2500 0.5468; 0.9594 0.5717 0.4510; 0.4569 0.5734 0.4510; 0.9583 0.0736 0.4509; 0.4589 0.0745 0.4509; 0.7979 0.8959 0.3550; 0.2979 0.8962 0.3550; 0.7957 0.4016 0.3533; 0.2954 0.4017 0.3531; 0.6379 0.2197 0.2608; 0.1381 0.2190 0.2607; 0.6284 0.7347 0.2569; 0.1284 0.7346 0.2568", "Zn": "0.4262 0.1218 0.7354"}}, "notes_on_the_results": {"doubts": ["The film with the dopants in the top layer is only metastable. Another, in which the bonds far from them change by 0.45 Å, lies 0.13 eV a cell lower in r²SCAN+rVV10. No barrier towards the lower film was calculated, so this one may only rest on a shoulder on the way there.", "The film with the dopants in the middle is only metastable. Another, in which the bonds far from them change by 0.41 Å, lies 0.63 eV a cell lower in r²SCAN+rVV10. No barrier towards the lower film was calculated, so this one may only rest on a shoulder on the way there.", "With the dopants in the middle, the bonds of a face's layer change by 0.38 Å, though the film passes our mark, so the values that count from it include that rearrangement.", "The undoped film may have such a lower form too, whether or not its own record has found one, so this doesn't show that the dopants cause it."]}, "run_times": ["a crystal's r²SCAN+rVV10 relaxation in VASP, with steps from PET-MAD, 2 runs (12 atoms): 274 to 305 s each on 16 vCPUs (AMD EPYC).", "a search of the faces with the learned potential PET-MAD, 2 runs (72 atoms): 197 to 273 s each on 16 vCPUs (Intel Xeon).", "a film's r²SCAN+rVV10 relaxation in VASP, with steps from PET-MAD, 23 runs (71 to 72 atoms): 903 to 3,536 s each on 16 vCPUs (AMD EPYC, Intel Xeon).", "a search of the dopants' sites with the learned potential PET-MAD, 12 runs (71 atoms): 272 to 758 s each on 32 vCPUs (AMD EPYC, Intel Xeon).", "a search of the dopants' sites with the learned potential PET-MAD, 6 runs (71 atoms): 21 to 215 s each on 8 vCPUs (AMD EPYC, Intel Xeon).", "a film's single points in VASP, in r²SCAN+rVV10, r²SCAN, PBEsol and the LDA, with Bader's charges by critic2, 4 runs (71 to 72 atoms): 1,569 to 2,105 s each on 16 vCPUs (AMD EPYC, Intel Xeon).", "a film's one-shot HSE06 single point in VASP, after one in r²SCAN+rVV10, 4 runs (71 to 72 atoms): 1,350 to 2,069 s each on 32 vCPUs (AMD EPYC, Intel Xeon).", "a crystal's single points in VASP, in r²SCAN+rVV10, r²SCAN, PBEsol and the LDA, with Bader's charges by critic2, 2 runs (4 to 12 atoms): 147 to 263 s each on 8 vCPUs (AMD EPYC).", "a crystal's one-shot HSE06 single point in VASP, after one in r²SCAN+rVV10, 3 runs (4 to 12 atoms): 64 to 312 s each on 8 vCPUs (AMD EPYC).", "a crystal's r²SCAN+rVV10 relaxation in VASP, with steps from PET-MAD (4 atoms): 177 s on 8 vCPUs (AMD EPYC).", "a crystal's single points in VASP, in r²SCAN+rVV10, r²SCAN, PBEsol and the LDA, with Bader's charges by critic2 (12 atoms): 179 s on 16 vCPUs (AMD EPYC)."]}